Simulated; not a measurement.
{"formula": "La3GaO6", "space_group": "Cmc2_1", "property": "doping limits", "method": {"name": "r²SCAN supercells of the charged native defects, at one k-point, corrected for their size, and set against HSE06's band edges", "program": "VASP 6.6.1, with our DFT code for the band edges and the permittivity, and pydefect 0.10.1 for the correction", "known_error": "Where two crystals' limits differed by 0.75 eV or more, the one with the lower value had reached the higher measured carrier density in 26 of 26 p-type pairs, mostly against three oxides, and 36 of 47 n-type ones, and in wide gaps the limits can be too hopeful by 0.7 eV or more."}, "notes": ["The limits are from vacancies of La, Ga and O; interstitial La, Ga and O; the antisites O on La, O on Ga, La on O, Ga on O and Ga on La. Of the sites of O, only three were calculated. Net charges are in brackets, with any spin. With its electrons paired, each is taken at its usual charges, or, if it has none, at growing charges of both signs, up to one that is too great for it, and beyond 4 only as far as its ions' full charges lead. Unpaired electrons are tried where one of those states has a level for them. A listed state needn't be the defect's stable one anywhere in the gap, and at a high charge may include carriers that the host traps beside it. The supercell has 60 atoms, and its images lie 9.5 Å apart. There, at one mean-value k-point, away from Γ, VASP relaxed 127 defect structures with PBEsol, and then, with r²SCAN, each defect's best at each charge that it held. A relaxation stops, often at its first step in the second functional, once it is predicted to gain under 4 meV more in the first or 8 meV in the second, and that gain is counted. One that runs out of steps may have up to 50 meV left. The size correction (after Kumagai and Oba) uses a static permittivity of 16.4 to 18.5 by axis.", "A limit is the Fermi level at which the first of these native defects costs nothing, and says nothing of whether a dopant dissolves or is shallow.", "The remaining notes are on the crystal's structure and ground state.", "The gap in r²SCAN is typically 20 to 30% too narrow, by our tests."], "caution": "Some of these results are doubtful; see the notes after them.", "values": {"host_band_gap_eV": 5.48, "p_type_limit_above_valence_band_eV": 1.11, "n_type_limit_below_conduction_band_eV": 0.97, "growth_for_these_limits": "the best for each doping"}, "structure": {"cell": {"a": 9.404, "b": 11.829, "c": 5.684}, "sites": [["La", "4a", 0, 0.1053, 0], ["La", "8b", 0.1937, 0.3929, 0.0375], ["Ga", "4a", 0, 0.3085, 0.5752], ["O", "4a", 0, 0.286, 0.2537], ["O", "4a", 0, 0.4547, 0.6992], ["O", "8b", 0.1516, 0.2402, 0.7365], ["O", "8b", 0.159, 0.0114, 0.2719]], "relaxed_in": "r²SCAN", "starting_structure": "a calculated one from the Materials Project"}, "ground_state": {"method": "r²SCAN", "program": "our DFT code", "energy_above_hull_meV_per_atom": 0, "magnetic_order": "none"}, "notes_on_the_results": {"notes": ["Aligned by the mean electrostatic potential, HSE06's valence-band top lies 0.68 eV below r²SCAN's, and its conduction-band bottom 0.35 eV above r²SCAN's, whose gap is 4.45 eV with the supercell's settings. The chemical potentials are bounded by the crystal's competing phases, calculated in our DFT code with r²SCAN at 0 K, and by O₂ at 1000 K and 1 bar, with free energies from CODATA and the NIST-JANAF tables. Any lower form of its own formula is ignored.", "p-type limit: 1.11 eV, counted from the valence-band top into the gap. With the Fermi level there, the O vacancy (2+) costs nothing. This is in the growth that favours p-type doping most, with chemical potentials, counted from the elements at 0 K, of −7.56 eV for La, −4.15 eV for Ga and −1.10 eV for O, in equilibrium with O₂ gas at 1000 K and 1 bar and solid La₂O₃ from the Materials Project.", "In that growth, with the Fermi level at the valence-band top, the formation energies, in the order in which the donors would pin it, are −2.21 eV for the O vacancy (2+), −3.56 eV for Ga on O (5+), −1.57 eV for interstitial Ga (3+), −1.79 eV for La on O (5+), −0.35 eV for interstitial La (3+), −0.46 eV for Ga on O (4+, spin 1/2), 0.98 eV for La on O (4+, spin 1/2), 0.83 eV for Ga on O (3+), 1.86 eV for O on Ga (3+), 1.57 eV for interstitial Ga (2+, spin 1/2), 2.37 eV for O on Ga (2+, spin 1/2), 3.64 eV for La on O (3+), 1.30 eV for the O vacancy (+, spin 1/2), 3.74 eV for interstitial La (2+, spin 1/2), 4.39 eV for Ga on O (2+, spin 1/2), 6.41 eV for La on O (2+, spin 1/2), 3.79 eV for O on Ga (+, spin 1), 4.33 eV for interstitial Ga (+), 5.65 eV for O on La (+), 7.43 eV for Ga on O (+) and 10.22 eV for La on O (+). For a lower form of La on O (3+) and a lower form of La on O (5+) there is only a rough estimate from PBEsol, by which each would pin the Fermi level later. Around the O vacancy (2+), its 4 nearest La (at first 2.34 to 2.42 Å away) move about 0.2 Å outwards, and its 2 nearest O (at first 2.86 Å away) move about 0.25 Å inwards.", "n-type limit: 0.97 eV, counted from the conduction-band bottom into the gap. With the Fermi level there, the Ga vacancy (3−) costs nothing. This is in the growth that favours n-type doping most, with chemical potentials, counted from the elements at 0 K, of −3.41 eV for La, 0.00 eV for Ga and −3.87 eV for O, in equilibrium with elemental Ga and solid La₂O₃ from the Materials Project.", "In that growth, with the Fermi level at the conduction-band bottom, the formation energies, in the order in which the acceptors would pin it, are −2.92 eV for the Ga vacancy (3−), −2.25 eV for the La vacancy (3−), −1.43 eV for interstitial O (2−), −3.18 eV for O on Ga (5−), −2.56 eV for O on La (5−), −0.97 eV for Ga on La (2−), −0.71 eV for O on Ga (4−, spin 1/2), 0.35 eV for O on La (4−, spin 1/2), 0.48 eV for the Ga vacancy (2−, spin 1/2), 1.10 eV for O on Ga (3−), 1.45 eV for Ga on O (3−), 0.73 eV for Ga on La (−, spin 1/2), 2.35 eV for O on La (3−), 1.81 eV for Ga on O (2−, spin 1/2), 1.83 eV for the La vacancy (2−, spin 1/2), 4.47 eV for La on O (4−, spin 1/2), 5.03 eV for La on O (3−), 1.94 eV for interstitial O (−, spin 1/2), 4.52 eV for O on Ga (2−, spin 1/2), 4.90 eV for La on O (2−, spin 1/2), 5.51 eV for O on La (2−, spin 1/2), 2.78 eV for Ga on O (−), 8.16 eV for O on Ga (−), 8.97 eV for O on La (−) and 9.15 eV for La on O (−, spin 1). Where a defect costs more at a greater charge, by these energies it never takes that charge with the Fermi level in the gap. For a lower form of La on O (−, spin 1) and a lower form of La on O (3−) there is only a rough estimate from PBEsol, by which each would pin the Fermi level later. Around the Ga vacancy (3−), its 4 nearest O (at first 1.85 to 1.88 Å away) move about 0.45 Å outwards.", "HSE06 often falls short in a gap this wide. DD-RSH-CAM, a hybrid whose exact exchange follows the crystal's screening in r²SCAN, puts the band edges 6.7 eV apart, by our DFT code and without spin–orbit coupling. In oxides that is often 0.5 eV or more too wide. With its edges in place of HSE06's, the same defects would give a p-type limit of 1.95 eV and an n-type limit of 1.39 eV. In our tests on four oxides and nitrides, published n-type limits lay within about 0.2 eV of DD-RSH-CAM's, and three p-type ones between the two hybrids'.", "O on La (3+) and O on La (2+) are left out, since each doesn't hold that charge here, and takes electrons from the valence band or from distant atoms. Ga on O (4−) is left out, since it doesn't hold that charge here, and gives electrons to the conduction band or to distant atoms. Whether a defect holds a charge was tested only in PBEsol or r²SCAN, so a state that is left out might be held with the Fermi level between r²SCAN's band edge and HSE06's."]}, "run_times": {"this_property": ["Our DFT code, r²SCAN single point (20 atoms, 32 k-points): 17 s on 4 vCPUs (AMD EPYC).", "Our DFT code, HSE06 single point with band energies (20 atoms, 16 k-points, bands at 1 k-point): 1.8 min on 16 vCPUs (AMD EPYC).", "Our DFT code, r²SCAN single point with band energies (20 atoms, 54 k-points, bands at 4 k-points): 24 s on 4 vCPUs (AMD EPYC).", "Our DFT code, r²SCAN DFPT Γ-point phonons, permittivity and Born charges with their ground state (20 atoms, 32 k-points, further k-points of its own for the field's response): 55 s on 16 vCPUs (AMD EPYC).", "pydefect, finite-size charge corrections, 176 runs: 2 to 5 s each on 4 vCPUs, summing to 6.2 min.", "Our DFT code, r²SCAN DFPT permittivity and Born charges with their ground state (20 atoms, 32 k-points, further k-points of its own for the field's response): 18 s on 16 vCPUs (AMD EPYC).", "Our DFT code, RPA@r²SCAN dielectric matrix at one q-point with its ground state (20 atoms, 2 k-points, 1,319 empty bands, 150 eV screening cutoff): 31 s on 16 vCPUs (AMD EPYC).", "Our DFT code, DD-RSH-CAM single point (20 atoms, 16 k-points): 76 s on 16 vCPUs (AMD EPYC).", "Our DFT code, DD-RSH-CAM's screened stand-in single point with band energies (20 atoms, 16 k-points, bands at 1 k-point): 82 s on 16 vCPUs (AMD EPYC).", "Its runs, timed or not, include those on the perfect crystal, and any on an element, but not those behind its hull of competing phases."]}}